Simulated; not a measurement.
{"formula": "K2MgPaS4", "space_group": "P2/m", "property": "relaxed structure and formation energy", "method": {"name": "r²SCAN+rVV10", "program": "dft", "known_error": "On compounds of Pa to Cm in our tests, with or without rVV10, it missed over 50 measured formation enthalpies by 0.07 to 0.08 eV per atom and 147 volumes by 2.2% on average. Its competing phases and elements may have used any of our builds. Put on one zero, their energies agreed within 0.13 meV per atom in nine of ten, but about one magnetic run in fifty ended in another state."}, "notes": ["A learned potential took the relaxation's first steps, and DFT finished it. No distortion of lower symmetry was looked for, except any that an order of spins or orbitals brings, so the crystal may be unstable against one.", "In our tests the cohesive energies of Th to Cm missed by up to 1 eV per atom.", "A label such as K1 counts that element's sites, in the structure's order.", "The formation energy is relative to bcc K, hcp Mg, tetragonal Pa and orthorhombic S₈.", "A partly filled 5f shell has several states in r²SCAN, and a calculation can end in one that is up to 0.1 eV per atom above the lowest, with another gap and another ranking of the magnetic orders.", "The moments on protactinium are the spins alone, without the orbital moment, which opposes the spin and is usually as large or larger. The real moments on protactinium, and their order, may be quite different, or they may vanish.", "Protactinium has no stable isotope, so this crystal is radioactive.", "r²SCAN+rVV10 can choose the wrong magnetic order, or give one to a crystal that really has none."], "caution": "Some of these results are doubtful; see the notes after them.", "values": {"formation_energy_eV_per_atom": -1.74, "cohesive_energy_eV_per_atom": 4.59, "band_gap_eV": 0.42, "gap_is_direct": false, "least_direct_gap_eV": 0.62, "density_g_per_cm3": 3.85, "volume_Å3_per_atom": 24.91, "magnetic_order": "ferromagnetic", "kind_of_order_is_decided_in_this_method": false, "net_moment_μB_per_formula_unit": 1.0, "dimensions_of_bonding": 3, "is_polar": false, "nearest_neighbours_Å": {"Mg–S": 2.7, "Pa–S": 2.71, "K–S": 3.13}, "neighbours": {"K1": "6 S (4 at 3.13 and 2 at 3.16 Å) [KS₆ octahedron, angles 77 to 103°]", "K2": "6 S (2 at 3.15 and 4 at 3.20 Å) [KS₆ octahedron, angles 78 to 102°]", "Mg": "6 S at 2.70 Å [MgS₆ octahedron, angles 83 to 97°]", "Pa": "6 S (2 at 2.71 and 4 at 2.76 Å) [PaS₆ octahedron, angles 86 to 94°]", "S1": "2 Mg at 2.70 Å, 1 Pa at 2.71 Å and 3 K (1 at 3.16 and 2 at 3.20 Å)", "S2": "1 Mg at 2.70 Å, 2 Pa at 2.76 Å and 3 K (2 at 3.13 and 1 at 3.15 Å)"}, "shortest_distances_of_other_pairs_Å": {"K–K": 3.95, "Mg–Pa": 3.95}}, "structure": {"cell": {"a": 6.78, "b": 4.045, "c": 7.636, "beta": 107.88}, "sites": [["K", "1a", 0, 0, 0], ["K", "1e", 0.5, 0.5, 0], ["Mg", "1f", 0, 0.5, 0.5], ["Pa", "1g", 0.5, 0, 0.5], ["S", "2m", 0.2287, 0, 0.6962], ["S", "2n", 0.2602, 0.5, 0.2944]], "relaxed_in": "r²SCAN+rVV10", "before_relaxation": {"source": "a calculated one from the Alexandria database", "space_group": "P2/m", "cell": {"a": 6.85, "b": 4.014, "c": 7.74, "beta": 107.67}, "sites": [["K", "1a", 0, 0, 0], ["K", "1e", 0.5, 0.5, 0], ["Mg", "1f", 0, 0.5, 0.5], ["Pa", "1g", 0.5, 0, 0.5], ["S", "2m", 0.2291, 0, 0.6923], ["S", "2n", 0.2639, 0.5, 0.2958]]}}, "notes_on_the_results": {"notes": ["The lowest orders that were compared lie within 1 meV per magnetic atom of each other, so in this method the crystal would order only below about 10 K, if at all, unless other pairs of spins couple more strongly.", "Through its 6 S, Mg shares edges with 2 Mg and 4 Pa. Through its 6 S, Pa shares edges with 4 Mg and 2 Pa. That count leaves out K.", "No energy above the hull was calculated in this method.", "The magnetic order is undecided, since the lowest states are too close to rank with confidence.", "The gap depends on the order: in r²SCAN+rVV10 and on the same k-points, another state, with opposed spins and no net moment, has a gap that is 0.21 eV wider.", "The band gap is indirect, from the zone-boundary point k = (0.5, 0.5, −0.5) to Γ. Both edges of the gap belong to the majority spin. The least direct gap within one spin lies at a point near k = (0.49, 0.32, −0.47). r²SCAN puts the filled 5f levels of protactinium too high and the empty ones too low, so the real gap may be much wider than r²SCAN's. Here k is in the reciprocal axes of the conventional cell.", "The f electrons can settle in several states here, and a plain start needn't reach the lowest. So after a first relaxation and search of the magnetic orders, the DFT code searched for it, on coarse settings and with no symmetry imposed. The r²SCAN+rVV10 structure and order were then found again, starting from that search's orbitals. A lower state may still exist, as in a larger cell. Each search of the orbitals was also tried with a negligible U, of 10⁻⁶ eV, which can change where it ends. The crystal isn't compared with competing phases, since their orbitals weren't searched in that way. The ground state wasn't run with spin–orbit coupling, since such a run can't be started from chosen orbitals here."]}, "run_times": {"relaxation_and_ground_state": ["The learned potential PET-MAD, first guess at the structure, which DFT may not use (8 atoms): 8 s on 4 vCPUs (AMD EPYC).", "r²SCAN+rVV10 single point, 2 runs (8 atoms): 17 s (240 k-points, light settings) and 20 s (50 k-points, spin-polarised) on 4 vCPUs (Intel Xeon).", "r²SCAN+rVV10 single point, 10 runs (spin-polarised): from 8 s (8 atoms, 252 k-points, light settings) to 32 s (16 atoms, 240 k-points) on 16 vCPUs (Intel Xeon), summing to 2.5 min.", "r²SCAN+rVV10 relaxation (8 atoms, 200 k-points, spin-polarised, 5 steps): 37 s on 16 vCPUs (Intel Xeon).", "r²SCAN+rVV10 single point, 5 runs (spin-polarised, light settings): from 46 s (16 atoms, 120 k-points) to 2.4 min (32 atoms, 63 k-points) on 16 vCPUs, summing to 6.6 min.", "r²SCAN+rVV10 single point (8 atoms, 100 k-points, spin-polarised): 2.5 min on 8 vCPUs (Intel Xeon).", "r²SCAN+rVV10 single point, 19 runs: from 46 s (8 atoms, 96 k-points, light settings) to 14 min (16 atoms, 120 k-points, spin-polarised) on 4 vCPUs (Intel Xeon), summing to 1.8 h.", "r²SCAN+rVV10 search for the lowest filling of the orbitals, 2 runs (8 atoms, 12 k-points, spin-polarised, light settings): 36 to 62 s each on 8 vCPUs (Intel Xeon).", "r²SCAN+rVV10 search for the lowest filling of the orbitals, 4 runs (spin-polarised, light settings): from 32 s to 1.7 min (both of those: 8 atoms, 12 k-points) on 4 vCPUs (Intel Xeon), summing to 4.5 min.", "r²SCAN+rVV10 relaxation (8 atoms, 96 k-points, spin-polarised, 9 steps): 16 min on 4 vCPUs (Intel Xeon).", "r²SCAN+rVV10 single point with band energies, 2 runs (8 atoms, 240 k-points, spin-polarised): 4.8 min (bands at 44 k-points) and 6.9 min (bands at 315 k-points) on 4 vCPUs (Intel Xeon).", "Together these used 12 vCPU-hours."]}}